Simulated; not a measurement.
{"formula": "LiBeBr3", "space_group": "P2_1/m", "property": "band gap", "method": {"name": "HSE06, without phonons or spin–orbit coupling, but for the values that name the coupling", "program": "dft"}, "notes": ["Coordinates of k are in the reciprocal axes of the conventional cell."], "caution": "The crystal's structure or ground state is in some doubt; see the notes after the results.", "values": {"band_gap_eV": 5.87, "gap_type": "indirect", "valence_top_at": "zone-boundary point k = (0.5, 0, −0.5)", "conduction_bottom_at": "Γ", "least_direct_gap_eV": 5.93, "least_direct_gap_at": "Γ", "band_gap_with_spin_orbit_eV": 5.79}, "structure": {"cell": {"a": 7.2, "b": 3.667, "c": 9.161, "beta": 99.63}, "sites": [["Li", "2e", 0.1812, 0.25, 0.1471], ["Be", "2e", 0.2972, 0.25, 0.7003], ["Br", "2e", 0.0837, 0.25, 0.8465], ["Br", "2e", 0.5727, 0.25, 0.8326], ["Br", "2e", 0.7452, 0.25, 0.443]], "relaxed_in": "r²SCAN+rVV10", "starting_structure": "a calculated one from the Alexandria database"}, "ground_state": {"method": "r²SCAN+rVV10", "program": "dft", "energy_above_hull_meV_per_atom": 45, "band_gap_eV": 5.3, "magnetic_order": "none"}, "notes_on_the_results": {"notes": ["The gap with spin–orbit coupling is HSE06's, less the 0.08 eV that the coupling takes from the gap in r²SCAN on this structure.", "The remaining notes are on the crystal's structure and ground state.", "The crystal's relaxation moved far from the starting structure."], "on_the_method": {"known_error": "In our tests on ten ionic halides to which it gave 4 to 6 eV, HSE06 was 1.1 to 2.6 eV narrower than the measured band gap."}}, "run_times": {"this_property": ["HSE06 single point with band energies (10 atoms, 30 k-points, bands at 6 k-points): 20 s on 16 vCPUs (Intel Xeon).", "r²SCAN single point, 2 runs (10 atoms): 9 s (40 k-points) and 15 s (168 k-points) on 4 vCPUs (Intel Xeon).", "r²SCAN single point with band energies (10 atoms, 40 k-points, bands at 109 k-points): 3 s on 16 vCPUs (AMD EPYC).", "r²SCAN single point with band energies (10 atoms, 40 k-points, bands at 30 k-points): 11 s on 4 vCPUs (Intel Xeon).", "r²SCAN+SOC single point with band energies (10 atoms, 40 k-points, with a search for the band edges over many further k-points): 9 s on 16 vCPUs (Intel Xeon).", "Together these used 11 vCPU-minutes.", "Of these, the runs added for a study of the band edges with spin–orbit coupling (methods run: r²SCAN, r²SCAN+SOC) used 5.5 vCPU-minutes.", "A calculation may also rest on runs that weren't added for it."]}}